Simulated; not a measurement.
{"formula": "HfAg", "space_group": "P4/nmm", "property": "relaxed structure and ground state", "method": {"name": "rev-vdW-DF2", "program": "VASP 6.6.1", "in_general": "The crystal is relaxed with density functional theory in VASP, a plane-wave PAW code, using rev-vdW-DF2, a nonlocal van der Waals functional, with spin. DFT starts from a learned potential's guess (PET-MAD or PET-OMat) where that lies near the starting structure, and from the starting structure too where the guess goes far. A few collinear magnetic orders are tried wherever a moment survives, and the relaxation keeps the starting symmetry unless such an order lowers it. All this is at 0 K, for perfectly ordered crystals, without zero-point energy, spin–orbit coupling or a Hubbard U. VASP gives the energies, forces and stresses, and our own optimiser moves the atoms and the cell, with the stress corrected for the finite cutoff."}, "values": {"volume_Å3_per_atom": 19.18, "density_g_per_cm3": 12.4, "formation_energy_eV_per_atom": -0.139, "band_gap_eV": 0.0, "magnetic_order": "none"}, "structure": {"origin_choice": 2, "cell": {"a": 3.416, "c": 6.576}, "sites": [["Hf", "2c", 0.25, 0.25, 0.1407], ["Ag", "2c", 0.25, 0.25, 0.6161]], "relaxed_in": "rev-vdW-DF2", "starting_structure": "a calculated one from the Materials Project", "before_relaxation": {"space_group": "P4/nmm", "origin_choice": 2, "cell": {"a": 3.422, "c": 6.572}, "sites": [["Hf", "2c", 0.25, 0.25, 0.1415], ["Ag", "2c", 0.25, 0.25, 0.6159]]}}, "notes_on_the_results": {"notes": ["Relaxed HfAg: space group P4/nmm, 4 atoms in the primitive cell, 19.18 Å³ per atom, 12.40 g/cm³", "Neighbours: Hf has 6 Ag (4 at 2.90, 1 at 3.13 and 1 at 3.45 Å) and 8 Hf (4 at 3.04 and 4 at 3.42 Å). Ag has 4 Ag at 2.86 Å and 6 Hf (4 at 2.90, 1 at 3.13 and 1 at 3.45 Å) [4 more Ag at 3.42 Å].", "Formation energy: −0.139 eV per atom, from hcp Hf (space group P6_3/mmc) and fcc Ag (space group Fm-3m).", "Magnetism: no moments. No lower state came from starting with parallel or opposed spins.", "Band gap (rev-vdW-DF2): none, so it is a metal. The density of states at the Fermi level, averaged over about 0.1 eV, is 0.53 per eV per atom."]}, "run_times": {"this_calculation": ["VASP, rev-vdW-DF2 single point, 10 runs (light settings): from 21 s (4 atoms, 300 k-points) to 2.0 min (8 atoms, 150 k-points, spin-polarised) on 16 vCPUs, summing to 9.5 min.", "The learned potential PET-OMat, finite-difference Hessian to precondition DFT's relaxation, 2 runs (4 atoms): 8 to 14 s each on 4 vCPUs.", "VASP, rev-vdW-DF2 relaxation, 2 runs (4 atoms, 3 steps): 62 s (294 k-points) and 2.5 min (1,440 k-points) on 16 vCPUs (Intel Xeon).", "VASP, rev-vdW-DF2 single point with band energies (4 atoms, 576 k-points, bands at 158 k-points): 64 s on 16 vCPUs (AMD EPYC).", "Together these used 3.8 vCPU-hours."]}}